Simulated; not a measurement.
{"formula": "Ti3Mn4Al", "space_group": "P4/mmm", "property": "electric field gradients and quadrupole couplings", "method": {"name": "r²SCAN", "program": "dft", "known_error": "In our tests on 74 crystals, none a known magnet or with a U, 83 quadrupole couplings lay typically 10% from the measured ones, but small ones can be far off, and in four salts with nearly degenerate d orbitals Fe's Mössbauer splittings were mostly 1.6 to 3 times too large."}, "notes": ["The gradients are for atoms at rest. Vzz is the tensor's principal value of largest size. A coupling is the size of eQVzz/h, for the isotope's tabulated quadrupole moment Q (Stone, IAEA, INDC(NDS)-0833, 2021). A site's number counts its element's sites in the structure's order.", "The gradients are those of the magnetic state, whose order, uneven filling of the orbitals or slight distortion can give a site a gradient or an asymmetry that the structure's symmetry forbids. Where it makes a site's atoms differ, the largest is given. An NQR line leaves out the hyperfine field of that order, which would split it.", "The remaining notes are on the crystal's structure and ground state.", "r²SCAN can give a metal moments that are too large, or that the real one lacks, and can choose the wrong order.", "r²SCAN's large moments on Mn made several metals' volumes over 5% too large in our tests."], "caution": "The crystal's structure or ground state is in some doubt; see the notes after the results.", "values": {"sites": {"Ti1": {"Vzz_1e21_V_per_m2": -0.17, "asymmetry": 0.0, "isotope": "49Ti", "quadrupole_coupling_size_MHz": 1.01, "highest_NQR_line_MHz": 0.217}, "Ti2": {"Vzz_1e21_V_per_m2": 1.89, "asymmetry": 0.0, "isotope": "49Ti", "quadrupole_coupling_size_MHz": 11.3, "highest_NQR_line_MHz": 2.42}, "Mn1": {"Vzz_1e21_V_per_m2": -1.14, "asymmetry": 0.0, "isotope": "55Mn", "quadrupole_coupling_size_MHz": 9.12, "highest_NQR_line_MHz": 2.73}, "Mn2": {"Vzz_1e21_V_per_m2": -0.36, "asymmetry": 0.0, "isotope": "55Mn", "quadrupole_coupling_size_MHz": 2.84, "highest_NQR_line_MHz": 0.851}, "Al": {"Vzz_1e21_V_per_m2": -1.41, "asymmetry": 0.0, "Vzz_axis": "along c (towards a neighbouring Ti)", "isotope": "27Al", "quadrupole_coupling_size_MHz": 5.0, "highest_NQR_line_MHz": 1.5}}}, "structure": {"cell": {"a": 3.124, "c": 11.853}, "sites": [["Ti", "1a", 0, 0, 0], ["Ti", "2g", 0, 0, 0.2546], ["Mn", "2h", 0.5, 0.5, 0.1285], ["Mn", "2h", 0.5, 0.5, 0.3753], ["Al", "1b", 0, 0, 0.5]], "relaxed_in": "r²SCAN", "starting_structure": "a calculated one from the Alexandria database"}, "ground_state": {"method": "r²SCAN", "program": "dft", "energy_above_hull_meV_per_atom": 51, "magnetic_order": "antiferromagnetic", "kind_of_order_is_decided_in_this_method": false}, "notes_on_the_results": {"notes": ["By Löwdin's projections, Al's p orbital along the axis of Vzz holds 1.00 electrons, and the two across it 0.87 each on average. These counts move charge from anions to cations, so they compare only between sites with like neighbours, and to about 0.03 electron. In our tests an imbalance of under 0.2 electron followed the gradient poorly.", "At Ti1, Ti2, Mn1 and Mn2, a coarser mesh of k-points may change the gradient by up to a quarter, or by 0.04 × 10²¹ V/m² where it is small.", "The remaining notes are on the crystal's structure and ground state.", "The magnetic order is undecided, since the lowest states are too close to rank with confidence."]}, "run_times": {"this_property": ["r²SCAN single point with electric field gradients, 2 runs (16 atoms, spin-polarised): 49 s (484 k-points) and 83 s (800 k-points) on 16 vCPUs (AMD EPYC).", "r²SCAN single point (16 atoms, 512 k-points, spin-polarised): 58 s on 16 vCPUs (AMD EPYC).", "Together these used 51 vCPU-minutes."]}}